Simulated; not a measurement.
{"formula": "CeTeCl", "space_group": "P4/nmm", "property": "magnetic ordering temperature, exchange couplings and magnons", "method": {"name": "r²SCAN+rVV10 fit to collinear orders' energies, with a classical Monte Carlo", "program": "The DFT code and UppASD 6.0.2", "known_error": "Our tests had too few crystals with such spins to give its error."}, "notes": ["These values belong to the calculated collinear order, which may well not be the real one, and another order would have others.", "The Curie–Weiss temperature is much rougher than an ordering temperature, and can have the wrong sign where couplings compete.", "With the same couplings, quantum spins S would have mean-field and Curie–Weiss temperatures (S + 1)/S times as large as these classical ones.", "The remaining notes are on the crystal's structure and ground state.", "r²SCAN leaves the 4f electron of trivalent Ce at the Fermi level, which can make an insulator a metal. A partly filled 4f shell has several states in r²SCAN, and a calculation can end in one that is up to 0.1 eV per atom above the lowest.", "The ground state leaves out spin–orbit coupling, which may narrow its gap.", "Beside the open 4f shell of trivalent Ce, Eu or Yb, the gap in r²SCAN+rVV10 usually opens at the 4f levels, and was 4 to 8 times too narrow in our tests on five oxides.", "r²SCAN+rVV10 can choose the wrong magnetic order, or give one to a crystal that really has none."], "caution": "Some of these results are doubtful; see the notes after them.", "structure": {"origin_choice": 2, "cell": {"a": 4.493, "c": 8.219}, "sites": [["Ce", "2c", 0.25, 0.25, 0.2405], ["Te", "2c", 0.25, 0.25, 0.6381], ["Cl", "2a", 0.75, 0.25, 0]], "relaxed_in": "r²SCAN+rVV10", "starting_structure": "a calculated one from the Materials Project"}, "values": {"neel_temperature_K": null}, "ground_state": {"method": "r²SCAN+rVV10", "program": "dft", "energy_above_hull_meV_per_atom": 0, "magnetic_order": "antiferromagnetic", "kind_of_order_is_decided_in_this_method": false}, "notes_on_the_results": {"notes": ["The fit is too poor for any of the figures below to be given as a value. Such a misfit comes from couplings of more than two spins, from orbitals that are filled differently in different orders, or from longer couplings than could be fitted.", "The couplings are from the energies of collinear orders, with the relaxed crystal held. 22 runs were made, in cells of up to 24 atoms, of which 1 is left out, for moments that changed their sizes or directions. The k-meshes have 32 to 75 points.", "They are fitted to E = −Σ J e·e over pairs of unit vectors, so a positive J favours parallel spins. There are 7 couplings, out to 8.3 Å, which take in those of longer bonds. Of the couplings, 5 are too small to tell from none, and taken as none. The fit misses the energies by 41 meV per spin, where those energies span 290 meV per spin. The spins are Ce 1.0 μB, by the orders' net moments. Spin–orbit coupling is left out, and the functional describes the f moments of Ce badly, so what follows may be far from the truth.", "The chief couplings in meV, each with the first atom's number of such neighbours: Ce–Ce −55.7 (4 at 4.49 Å), +27.0 (4 at 6.35 Å).", "All of one atom's couplings add up to: Ce −115 meV.", "Cooled in UppASD, the model ends in a spiral or canted state, 220 meV per spin below this order. In that state the Ce–Ce pairs at 4.49 Å that are parallel in this order have a mean cosine of −1.00.", "In a classical Monte Carlo (UppASD) the cooled state orders at 651 K, against 1280 K in mean field. That state isn't the collinear order that was calculated. In one direction its order has next to no stiffness, since its layers or chains are hardly coupled or since couplings cancel, and a lone layer or chain of such spins never quite orders. So the Monte Carlo's figure is only an estimate: the temperature at which the order spreads across the finite sample that was simulated, or across one of its layers. Whether and where the real crystal orders would depend on its anisotropy and on quantum fluctuations, which are left out. The Curie–Weiss temperature is −445 K.", "The remaining notes are on the crystal's structure and ground state.", "The magnetic order is undecided, since the lowest states are too close to rank with confidence.", "The gap depends on the order: in r²SCAN+rVV10 and on the same k-points, another state, with a net moment of 1.0 μB per formula unit, has a gap that is 0.09 eV narrower."]}, "run_times": {"this_property": ["r²SCAN+rVV10 single point, 10 runs (12 atoms, spin-polarised): from 96 s (75 k-points) to 3.7 min (64 k-points) on 4 vCPUs (AMD EPYC), summing to 26 min.", "r²SCAN+rVV10 single point, 12 runs (spin-polarised): from 1.9 min (24 atoms, 32 k-points) to 15 min (24 atoms, 40 k-points) on 16 vCPUs (AMD EPYC), summing to 47 min.", "UppASD, classical Heisenberg Monte Carlo temperature scan with the model's ground state (4 spins and 16 couplings per cell, supercells of some thousands of spins): 82 s on 16 vCPUs (Intel Xeon).", "Together these used 15 vCPU-hours."]}}